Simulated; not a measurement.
{"formula": "KNaCmF6", "space_group": "P-3", "property": "band gap", "method": {"name": "HSE06, without phonons or spin–orbit coupling, but for the values that name the coupling", "program": "dft", "known_error": "We have no test on such magnets, and in our tests on four magnetic dioxides of actinides HSE06 missed the measured gap by 0.3 eV on average."}, "notes": ["The least direct gap is taken within one spin.", "That is with the moments along c, and is only an estimate, since a magnet's band edges may be other states in the two methods.", "The remaining notes are on the crystal's structure and ground state.", "Nearly all the compounds of Cm from which the hull is built are copies of like elements' compounds, so a missing competing phase is likelier than usual.", "A partly filled 5f shell has several states in r²SCAN, and a calculation can end in one that is up to 0.1 eV per atom above the lowest, with another gap and another ranking of the magnetic orders.", "The ground state's moments on curium are the spins alone, without the orbital moments that spin–orbit coupling brings. The real moments on curium, and their order, may be quite different, or they may vanish.", "r²SCAN puts the filled 5f levels of curium too high and the empty ones too low, so the real gap may be much wider than r²SCAN's, as it was by 1.5 to 2 eV in our tests of three dioxides.", "r²SCAN can choose the wrong magnetic order, or give one to a crystal that really has none."], "caution": "The crystal's structure or ground state is in some doubt; see the notes after the results.", "values": {"band_gap_eV": 2.08, "gap_type": "indirect", "valence_top_at": "K", "conduction_bottom_at": "A", "least_direct_gap_eV": 2.2, "least_direct_gap_at": "K", "band_gap_with_spin_orbit_eV": 2.09}, "structure": {"cell": {"a": 6.177, "c": 7.683}, "sites": [["K", "2d", "1/3", "2/3", 0.1131], ["Na", "2c", 0, 0, 0.2836], ["Cm", "2d", "1/3", "2/3", 0.6255], ["F", "6g", 0.0665, 0.3842, 0.4031], ["F", "6g", 0.1026, 0.3811, 0.8186]], "relaxed_in": "r²SCAN", "starting_structure": "a guess, made by putting other elements into another crystal's structure, with its cell estimated from like compounds, by learned potentials and a fit to DFT's volumes"}, "ground_state": {"method": "r²SCAN", "program": "dft", "energy_above_hull_meV_per_atom": 13, "band_gap_eV": 0.26, "band_gap_with_spin_orbit_eV": 0.27, "magnetic_order": "ferromagnetic", "kind_of_order_is_decided_in_this_method": false}, "notes_on_the_results": {"notes": ["Both edges belong to the majority spin.", "The gap with spin–orbit coupling is HSE06's, plus the 0.01 eV that the coupling adds to the gap in r²SCAN on this structure.", "The coupling changes the ground state's gap by at most a third, and on average narrows its direct gaps by under a third of the least one, so the bands are taken not to be inverted by it.", "The remaining notes are on the crystal's structure and ground state.", "The magnetic order is undecided, since the lowest states are too close to rank with confidence."]}, "run_times": {"this_property": ["HSE06 single point with band energies, 2 runs (18 atoms, 36 k-points, bands at 3 k-points, spin-polarised): 2.1 to 3.5 min each on 16 vCPUs (Intel Xeon).", "PBEsol+U single point, 2 runs (18 atoms, 12 k-points, spin-polarised): 13 s each on 4 vCPUs (Intel Xeon).", "PBEsol+U search for the lowest filling of the orbitals (18 atoms, 12 k-points, spin-polarised, light settings): 65 s on 4 vCPUs (Intel Xeon).", "Together these used 96 vCPU-minutes."]}}